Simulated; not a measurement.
{"material": "amorphous Si₈₈Zr₁₂ oxynitride with 80% N", "family": "silicate glasses and oxynitrides", "design": {"base": "Si", "second": "Zr", "second_percent": 12, "third": null, "third_percent": 0, "fourth": null, "fourth_percent": 0, "nitrogen": 80}, "nominal_atomic_percent": {"N": 47.06, "O": 11.76, "Si": 36.24, "Zr": 4.94}, "method": "One cell of this glass, which learned potentials quenched from the melt and DFT then relaxed. One cell's values scatter about the glass's. Springs kept the hot anions from pairing. So fast a quench leaves more disorder than a real glass has, and the composition may really crystallise or unmix. VASP then calculated the cells in r²SCAN+rVV10 at one k-point, without spin. A cell counts as relaxed if no force is over 0.15 eV/Å. A learned potential proposes how the ions follow a strain or a field, and directions in which it slides are pinned. That can leave one cell's modulus a fifth too high. The moduli are Voigt's averages, an upper bound. Neighbours are counted within 1.32 times the cation's usual distance to its three nearest anions, and their means are over the cations. The mean bond length averages each kind of bond's median. The formation energy is from the elements' crystals and molecules, whose runs had their own cutoff and k-meshes, with no correction. The electrons' responses are plain r²SCAN's. The spectrum is of independent electrons on a finer mesh, with the empty bands raised by HSE06's shift. Tauc's line is fitted where α is 30,000 to 200,000 per cm, and no gap is given where it ends well below the cells' lowest transitions. The index is at 633 nm, from ε∞ in a finite field, with that spectrum's dispersion.", "check_against_measurements": {"summary": "Against measurements on dense films and bulk glasses of oxides and oxynitrides, this method's mean error, and its root-mean-square error in a change, were: density 1% low and 5% (45 cases); Young's modulus 18% low and 21% (29 cases); index 1% high and 3% (34 cases); dielectric constant κ 3% low and 37% (76 cases); Tauc gap 13% low and 23% (31 cases, and 1 with no value). Over amorphous materials of all sorts, they were 1% high and 2% for 50 bond lengths, and 1% high and 13% for 53 coordination numbers. No formation energy or thermal conductivity was compared.", "properties": {"density": {"bar": "met", "least_change_taken_as_resolved": "12%"}, "Young's modulus": {"bar": "missed, with an error in a change of 21% (23% among films), against a bar of 11% and 64% for predicting no change", "least_change_taken_as_resolved": "26%"}, "refractive index": {"bar": "missed, with an error in a change of 4.1% among films, against a bar of 3.5% and 19% for predicting no change", "least_change_taken_as_resolved": "7%"}, "dielectric constant κ": {"bar": "missed, with an error in a change of 37% (45% among films), against a bar of 15% and 90% for predicting no change", "least_change_taken_as_resolved": "45%"}, "Tauc gap": {"bar": "missed, with an error in a change of 23%, against a bar of 9% and 39% for predicting no change", "least_change_taken_as_resolved": "26%"}, "mean bond length": {"bar": "missed, with an error in a change of 2.7% among films, against a bar of 2% and 22% for predicting no change", "least_change_taken_as_resolved": "4%"}, "mean coordination number": {"bar": "missed, with an error in a change of 13% (15% among films), against a bar of 10% and 69% for predicting no change", "least_change_taken_as_resolved": "17%"}}}, "atoms_in_the_cell": {"N": 48, "O": 12, "Si": 37, "Zr": 5}, "density_g_per_cm3": 3.233, "youngs_modulus_gpa": 187.491, "mean_coordination": 4.214, "mean_bond_length_angstrom": 1.803, "formation_energy_ev_per_atom": -1.442, "static_dielectric_constant": 9.183, "refractive_index": 2.038, "tauc_gap_ev": 3.883, "bulk_modulus_gpa": 128.107, "shear_modulus_gpa": 74.634, "electronic_dielectric_constant": 4.01, "hse06_gap_between_levels_at_gamma_ev": 3.729, "failures": [], "structure_from_the_learned_potential": {"cubic_cell_side_angstrom": 10.669, "positions_angstrom": {"N": [[1.4, 10.021, 2.945], [3.834, 2.265, 9.327], [9.497, 9.578, 9.439], [4.053, 2.915, 1.578], [9.937, 9.656, 4.854], [0.975, 4.918, 2.513], [5.669, 5.93, 6.405], [6.761, 3.142, 7.558], [9.408, 1.94, 0.008], [7.275, 8.49, 5.383], [1.625, 3.18, 0.28], [1.677, 2.332, 7.504], [3.832, 8.835, 1.528], [3.263, 1.798, 4.194], [0.822, 2.063, 2.862], [7.692, 0.132, 3.681], [10.079, 3.974, 4.682], [9.002, 4.82, 9.047], [10.228, 7.555, 2.768], [0.511, 1.112, 9.436], [4.183, 6.639, 8.776], [2.647, 0.694, 0.675], [9.537, 7.44, 8.028], [8.381, 2.593, 2.506], [1.792, 3.838, 5.043], [1.953, 8.801, 5.858], [5.72, 0.532, 7.73], [0.635, 6.354, 4.992], [8.085, 4.824, 0.826], [8.18, 5.228, 6.429], [0.17, 4.876, 7.335], [3.101, 6.212, 6.001], [6.397, 5.31, 8.95], [4.39, 8.476, 6.979], [0.191, 5.219, 10.547], [6.57, 2.467, 0.402], [1.322, 0.873, 5.35], [2.927, 10.589, 7.992], [4.348, 4.512, 4.004], [0.384, 10.095, 7.437], [2.208, 7.39, 3.343], [9.086, 7.339, 0.088], [1.759, 7.86, 8.573], [5.878, 2.324, 3.206], [7.703, 5.057, 3.752], [6.846, 8.067, 8.93], [3.746, 3.372, 6.565], [9.53, 9.713, 1.881]], "O": [[7.749, 0.218, 6.353], [5.554, 6.971, 0.462], [7.814, 2.638, 5.125], [5.133, 0.413, 1.632], [2.578, 5.945, 0.274], [6.762, 8.769, 1.919], [8.372, 1.375, 8.455], [4.656, 10.261, 9.932], [1.104, 8.426, 0.896], [2.404, 4.687, 8.73], [7.596, 0.301, 0.939], [5.321, 7.153, 3.183]], "Si": [[5.48, 1.999, 1.576], [4.343, 0.649, 8.717], [0.744, 6.446, 3.289], [7.81, 9.969, 2.154], [9.408, 5.718, 7.629], [3.071, 3.271, 8.104], [10.445, 9.256, 3.287], [4.271, 2.986, 3.383], [2.395, 2.279, 5.777], [7.956, 4.247, 2.33], [0.512, 4.819, 5.726], [0.7, 3.577, 3.594], [1.466, 4.812, 0.854], [9.522, 0.675, 9.418], [2.095, 7.287, 5.102], [4.009, 10.349, 0.749], [2.604, 6.336, 9.322], [2.781, 8.962, 7.416], [9.252, 5.613, 10.586], [10.124, 8.185, 1.153], [3.101, 2.341, 0.294], [8.513, 8.145, 9.314], [8.189, 9.898, 5.078], [7.388, 1.851, 3.748], [5.343, 7.919, 1.775], [6.646, 4.836, 7.286], [5.755, 6.788, 9.523], [4.343, 6.76, 7.044], [0.701, 10.023, 5.783], [1.839, 0.935, 3.717], [1.412, 0.714, 8.085], [3.462, 4.607, 5.366], [0.11, 8.634, 8.369], [2.248, 8.626, 2.163], [7.089, 1.475, 7.382], [8.058, 1.851, 0.974], [8.457, 4.188, 5.05]], "Zr": [[7.312, 3.641, 9.599], [6.297, 9.194, 7.181], [6.545, 6.633, 4.635], [0.642, 1.112, 1.017], [0.275, 3.58, 9.139]]}}, "structure_relaxed_by_dft": {"cubic_cell_side_angstrom": 10.662, "positions_angstrom": {"N": [[1.407, 10.023, 2.923], [3.833, 2.259, 9.314], [9.496, 9.57, 9.433], [4.052, 2.914, 1.577], [9.937, 9.653, 4.842], [0.964, 4.909, 2.511], [5.675, 5.945, 6.409], [6.75, 3.145, 7.557], [9.412, 1.928, 0.023], [7.278, 8.483, 5.391], [1.627, 3.179, 0.284], [1.683, 2.328, 7.491], [3.833, 8.825, 1.522], [3.256, 1.813, 4.195], [0.812, 2.049, 2.86], [7.683, 0.125, 3.683], [10.072, 3.96, 4.684], [9.015, 4.807, 9.047], [10.208, 7.548, 2.755], [0.505, 1.123, 9.422], [4.182, 6.628, 8.77], [2.642, 0.69, 0.659], [9.527, 7.428, 8.029], [8.385, 2.583, 2.519], [1.792, 3.842, 5.031], [1.951, 8.799, 5.851], [5.716, 0.53, 7.713], [0.628, 6.353, 4.988], [8.107, 4.796, 0.83], [8.179, 5.219, 6.423], [0.172, 4.856, 7.327], [3.1, 6.214, 5.985], [6.406, 5.321, 8.942], [4.381, 8.472, 6.975], [0.205, 5.229, 10.548], [6.576, 2.476, 0.417], [1.324, 0.873, 5.348], [2.924, 10.578, 7.995], [4.363, 4.523, 4.001], [0.389, 10.082, 7.436], [2.19, 7.391, 3.337], [9.061, 7.33, 0.089], [1.754, 7.853, 8.564], [5.878, 2.321, 3.209], [7.69, 5.041, 3.753], [6.828, 8.074, 8.916], [3.741, 3.396, 6.563], [9.524, 9.713, 1.869]], "O": [[7.753, 0.218, 6.352], [5.559, 6.955, 0.468], [7.798, 2.633, 5.132], [5.125, 0.415, 1.631], [2.587, 5.948, 0.281], [6.762, 8.755, 1.912], [8.352, 1.38, 8.465], [4.664, 10.248, 9.922], [1.098, 8.416, 0.89], [2.392, 4.681, 8.735], [7.58, 0.308, 0.943], [5.316, 7.155, 3.196]], "Si": [[5.478, 1.998, 1.577], [4.342, 0.646, 8.709], [0.727, 6.44, 3.283], [7.801, 9.963, 2.153], [9.406, 5.706, 7.625], [3.07, 3.271, 8.1], [10.446, 9.252, 3.274], [4.276, 2.992, 3.38], [2.386, 2.291, 5.78], [7.961, 4.232, 2.334], [0.51, 4.819, 5.72], [0.687, 3.567, 3.587], [1.477, 4.812, 0.856], [9.509, 0.675, 9.418], [2.091, 7.288, 5.092], [4.005, 10.34, 0.742], [2.601, 6.335, 9.319], [2.773, 8.953, 7.416], [9.257, 5.607, 10.581], [10.102, 8.18, 1.14], [3.103, 2.339, 0.287], [8.495, 8.141, 9.311], [8.19, 9.891, 5.076], [7.386, 1.843, 3.75], [5.339, 7.908, 1.775], [6.64, 4.839, 7.28], [5.753, 6.791, 9.517], [4.334, 6.756, 7.038], [0.702, 10.018, 5.781], [1.845, 0.934, 3.715], [1.414, 0.713, 8.079], [3.457, 4.612, 5.354], [0.106, 8.621, 8.365], [2.249, 8.619, 2.151], [7.083, 1.481, 7.371], [8.06, 1.854, 0.984], [8.452, 4.177, 5.05]], "Zr": [[7.293, 3.65, 9.598], [6.275, 9.191, 7.159], [6.547, 6.613, 4.631], [0.642, 1.098, 1.018], [0.267, 3.582, 9.141]]}}, "run_times": ["melt and quench on the learned potential PET-MAD-S 1.6 (with VASP's single points, to correct its pressure), 6 runs (102 atoms): 6,476 to 6,923 s each on 4 vCPUs (AMD EPYC).", "r²SCAN+rVV10 relaxation in VASP, 6 runs (102 atoms): 184 to 371 s each on 16 vCPUs (AMD EPYC, Intel Xeon).", "r²SCAN response to a field in VASP, 4 runs (102 atoms): 1,332 to 1,871 s each on 16 vCPUs (AMD EPYC, Intel Xeon).", "r²SCAN+rVV10 force constants in VASP, 4 runs (102 atoms): 438 to 684 s each on 16 vCPUs (AMD EPYC, Intel Xeon).", "r²SCAN+rVV10 elastic constants in VASP, 6 runs (102 atoms): 799 to 942 s each on 16 vCPUs (AMD EPYC).", "HSE06 levels in VASP, 4 runs (102 atoms): 92 to 187 s each on 16 vCPUs (AMD EPYC, Intel Xeon).", "r²SCAN optical spectrum in VASP, 4 runs (102 atoms): 299 to 755 s each on 16 vCPUs (AMD EPYC)."]}